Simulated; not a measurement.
{"what": "The passage of one Mn atom through monolayer h-BN with a Stone–Wales defect.", "series": ["Metals through monolayer h-BN with a Stone–Wales defect (the metal changes)", "Mn through openings in monolayer h-BN (the opening changes)", "Mn through sheets with a Stone–Wales defect (the sheet changes)"], "method": "Plane-wave PAW DFT in our DFT code, with a smooth cutoff about 510 eV, Gaussian smearing of 0.01 eV, a dipole correction and a search for lower electronic states at each minimum and top. Structures, and every value that names no other method, are from r²SCAN+rVV10 on Γ alone, at its own lattice constant. The values of HSE06+rVV10, rev-vdW-DF2, RPBE are single points at those structures, and not their own minima or saddles. HSE06's rVV10 has our DFT code's own fitted damping. RPBE has no dispersion. The periodic cell is neutral, with one guest, and the sheet free-standing, with no substrate, metal film or field. Energies are static, with no zero-point or thermal terms, and with collinear spin and no spin–orbit coupling.", "search": "The learned potential PET-MAD-S 1.6 proposed the structures: it dropped the atom on up to ten spots of each face (or of one, where they're alike) and put it at 16 random places in the sheet, all within 2.5 Å of the defect's middle, and relaxed 14 ways through, of which 3 had their minima relaxed in DFT. The minima and tops given here were then relaxed in r²SCAN+rVV10, with every atom free and the cell fixed, the tops by a climbing elastic band. The atom was also dropped into the widest channel in r²SCAN+rVV10 itself. The path is the lowest over all those hops, which may be joined through copies by symmetry. Hops that looked far lower than the highest weren't climbed. No path was tried on which the atom stays behind in place of one of the sheet's, so a lower route may exist.", "lab_check": "The barriers are unchecked, as we found no measured one for a metal's passage through a known opening. Against related measurements, mostly on supported sheets or bulk crystals, r²SCAN+rVV10 missed two of our marks. Taking a top under the free atom's energy plus 0.3 eV as passable, it gave 4 of 5 reported outcomes (3 of them inferred with DFT's help), but not the only one that was blocked, Au at bilayer silica. For K on graphene it gave a binding 46% (0.46 eV) stronger, and a height just over 7% lower, than those on graphite, against marks of 25% and 7%. It met our marks on 6 bond lengths in graphene's holes (1.2% off on average; 4 are EXAFS fits of N-doped carbon powders) and on adatoms' sites and magnetism (5 of 6 right, but not Co's site).", "known_errors": "The search can miss a lower path or minimum. A second one, with other random starts and twice the effort, moved 5 of 58 random cases' barriers by over 0.1 eV: one down by 0.4 eV (53%), and four up by 8 to 14%. Another learned potential led DFT to a barrier over 0.1 eV lower in 2 of 27 (by 4 to 5%), and to such a deeper minimum in 1 of 28 (by 7% of its binding). Cells about twice as large moved 10 barriers by 0.05 eV on average (1.5% of their mean, but 45% of the smallest), and their binding energies by up to 7%, though the cases that depend most on the k-mesh weren't among them. In 4 cases VASP, on the same structures, differed by up to 0.02 eV in the barrier (at most 8%) and up to 0.13 eV in the binding energy (29% of that one).", "definitions": "A minimum counts if the guest has pulled none of the sheet's atoms from its place and lies within 3.3 Å of the defect's axis, or else only where no other was found. A landing is the lowest such one that an atom dropped from that side relaxed into, which can lie within the sheet, or at which the proposed paths stopped at over 0.5 Å from the middle on that side, if the way from there has the same top. A barrier is the path's top over that landing, so it leaves out the energy to get away again afterwards. The binding energy is the free atom's and the empty sheet's, less that of the deepest minimum that counts, which needn't lie on the path. A height is over the sheet's middle plane, as that lies about the atom. The solid metal is Mn started in its antiferromagnetic γ form, which in r²SCAN+rVV10 slides to bcc.", "empty_sheet": {"cell": "B36N36", "unstrained_lattice_constant_A": 2.499, "faces_are_alike": false, "widest_straight_channel_radius_to_the_nuclei_A": 1.52, "buckling_A": 1.64, "cell_moment_muB": {"r²SCAN+rVV10": 0.0, "HSE06+rVV10": 0.0, "rev-vdW-DF2": 0.0, "RPBE": 0.0}, "highest_filled_and_lowest_empty_level_from_the_upper_vacuum_eV": {"r²SCAN+rVV10": [-5.66, -1.74], "HSE06+rVV10": [-6.22, -1.52]}, "about": "This is the lowest form that was found from starts near the plain cut. One whose atoms have hopped to other sites could be lower.", "largest_move_as_the_opening_relaxed_A": 0.89}, "free_atom_moment_muB": {"r²SCAN+rVV10": 5.0, "HSE06+rVV10": 5.0, "rev-vdW-DF2": 5.0, "RPBE": 5.0}, "outcome": "In the atom's deepest minimum the rotated bond has turned back, so the defect is gone, which gains the sheet alone 7.2 eV in r²SCAN+rVV10. The lowest path that was found goes by way of that healed sheet, so its top is no barrier for passing through the defect, and neither that nor a binding energy is given.", "landing_from_above": {"height_A": 1.98, "nearest_neighbours_A": {"B": [2.2], "N": [2.25]}, "guest_hirshfeld_moment_muB": 5.17, "guest_bader_charge_e": 0.5, "largest_move_of_a_sheet_atom_A": 0.19, "cell_moment_muB": {"r²SCAN+rVV10": 5.0, "HSE06+rVV10": 5.0, "rev-vdW-DF2": 5.0, "RPBE": 5.0}, "highest_filled_and_lowest_empty_level_from_the_upper_vacuum_eV": {"r²SCAN+rVV10": [-3.9, -2.26], "HSE06+rVV10": [-4.11, -2.14]}}, "landing_from_below": {"height_A": -3.45, "nearest_neighbours_A": {"B": [3.73, 3.75, 3.76], "N": [3.74, 3.75, 3.76]}, "guest_hirshfeld_moment_muB": 5.02, "guest_bader_charge_e": 0.05, "sheet_bonds_opened": ["B–B from 1.69 to 2.50 Å", "N–N from 1.45 to 2.50 Å"], "sheet_bonds_made": ["B–N from 2.47 to 1.44 Å", "B–N from 2.64 to 1.44 Å"], "largest_move_of_a_sheet_atom_A": 1.04, "cell_moment_muB": {"r²SCAN+rVV10": 5.0, "HSE06+rVV10": 5.0, "rev-vdW-DF2": 5.0, "RPBE": 5.0}, "highest_filled_and_lowest_empty_level_from_the_upper_vacuum_eV": {"r²SCAN+rVV10": [-4.39, -2.6], "HSE06+rVV10": [-4.57, -1.41]}}, "top_of_the_path": {"height_A": 1.89, "nearest_neighbours_A": {"N": [2.15], "B": [2.23]}, "guest_hirshfeld_moment_muB": 5.14, "guest_bader_charge_e": 0.53, "largest_move_of_a_sheet_atom_A": 0.7, "cell_moment_muB": {"r²SCAN+rVV10": 5.0, "HSE06+rVV10": 5.0, "rev-vdW-DF2": 5.0, "RPBE": 5.0}, "highest_filled_and_lowest_empty_level_from_the_upper_vacuum_eV": {"r²SCAN+rVV10": [-3.96, -2.39], "HSE06+rVV10": [-4.16, -2.1]}, "energy_of_bending_the_sheet_alone_eV": 1.07}, "path": {"about": "From above to below, in r²SCAN+rVV10. Energies count from the landing from above, and the images' include the smearing's entropy.", "steps": [{"minimum_eV": 0.0, "height_A": 1.98, "nearest_neighbours_A": {"B": [2.2], "N": [2.25]}}, {"hop": "climbed", "top_eV": 0.39, "images_height_A": [1.98, 1.89, 1.92, 2.99, 1.89, 1.57, 0.13, -0.1], "images_eV": [0.0, 0.39, -2.38, -6.83, -5.09, -1.06, -1.82, -1.97], "images_cell_moment_muB": [5.0, 5.0, 5.0, 5.0, 5.0, 5.0, 5.0, 5.0], "its_dips_relaxed": [{"minimum_eV": -6.96, "height_A": 3.46, "nearest_neighbours_A": {"N": [3.62], "B": [3.65, 3.75]}}]}, {"minimum_eV": -1.97, "height_A": -0.1, "nearest_neighbours_A": {"N": [1.85, 1.86, 2.04], "B": [2.19]}}, {"hop": "not climbed, as it looked far lower than the highest"}, {"minimum_eV": -2.01, "height_A": -0.92, "nearest_neighbours_A": {"N": [1.88, 1.89, 2.06], "B": [2.16]}}, {"hop": "not climbed, as it looked far lower than the highest"}, {"minimum_eV": -6.97, "height_A": -3.45, "nearest_neighbours_A": {"B": [3.73, 3.75, 3.76], "N": [3.74, 3.75, 3.76]}}], "crosses_this_far_from_the_axis_A": 0.4, "higher_paths_tops_eV": [3.64]}, "structures": {"about": "Cartesian positions in Å, from r²SCAN+rVV10, of the guest and of 24 of the sheet's atoms about its way.", "cell": [[14.996, 0.0, 0.0], [-7.498, 12.987, 0.0], [0.0, 0.0, 14.0]], "empty": ["B -0.38 -0.44 -0.41", "N 0.29 0.62 0.12", "B -1.72 2.45 0.18", "N -0.36 1.90 0.38", "N -1.79 3.93 0.28", "B 0.43 -1.92 -0.59", "N 1.75 -2.51 -0.36", "B 1.76 0.66 0.34", "N 2.94 -0.26 0.14", "B 0.75 2.72 0.72", "N 1.98 1.99 0.79", "N 0.67 4.13 0.76", "B 2.96 -1.73 -0.09", "B 3.22 2.64 0.67", "N -4.33 -0.40 -0.32", "B -4.41 -1.85 -0.41", "N -3.21 -2.63 -0.62", "B -3.01 0.27 -0.32", "N -1.82 -0.55 -0.58", "B -4.26 2.45 -0.03", "N -2.97 1.72 -0.06", "B -0.67 -4.13 -0.63", "B -1.95 -1.98 -0.74", "N -0.71 -2.74 -0.86"], "landing_from_above": ["Mn -0.58 -1.13 1.51", "B -0.31 -0.41 -0.55", "N 0.27 0.57 0.30", "B -1.72 2.44 0.23", "N -0.37 1.88 0.47", "N -1.79 3.92 0.31", "B 0.45 -1.88 -0.66", "N 1.76 -2.50 -0.36", "B 1.77 0.64 0.42", "N 2.94 -0.27 0.19", "B 0.75 2.72 0.73", "N 1.98 1.99 0.80", "N 0.67 4.12 0.73", "B 2.97 -1.73 -0.07", "B 3.22 2.64 0.65", "N -4.33 -0.40 -0.32", "B -4.41 -1.85 -0.43", "N -3.22 -2.63 -0.66", "B -3.02 0.27 -0.30", "N -1.81 -0.55 -0.56", "B -4.26 2.45 -0.01", "N -2.97 1.71 -0.03", "B -0.67 -4.12 -0.62", "B -1.96 -1.98 -0.75", "N -0.72 -2.72 -0.84"], "landing_from_below": ["Mn 0.59 1.08 -3.43", "B -0.63 0.36 0.03", "N 0.62 -0.36 0.04", "B -1.88 2.53 0.02", "N -0.62 1.80 0.04", "N -1.87 3.97 0.01", "B 0.62 -1.81 0.02", "N 1.87 -2.53 0.01", "B 1.88 0.36 0.03", "N 3.12 -0.36 0.02", "B 0.62 2.53 0.03", "N 1.87 1.80 0.03", "N 0.62 3.97 0.02", "B 3.12 -1.80 0.01", "B 3.13 2.53 0.02", "N -4.37 -0.36 0.00", "B -4.37 -1.80 -0.01", "N -3.12 -2.53 0.00", "B -3.12 0.36 0.01", "N -1.87 -0.36 0.02", "B -4.37 2.53 0.00", "N -3.12 1.80 0.01", "B -0.62 -3.97 0.00", "B -1.87 -1.80 0.01", "N -0.62 -2.53 0.01"], "top_of_the_path": ["Mn -0.69 0.14 1.57", "B -0.30 -0.46 -0.55", "N 0.44 0.71 -0.55", "B -1.76 2.50 0.07", "N -0.43 1.88 0.34", "N -1.81 3.96 0.20", "B 0.44 -1.93 -0.55", "N 1.77 -2.52 -0.38", "B 1.82 0.69 -0.01", "N 2.98 -0.24 -0.12", "B 0.72 2.68 0.67", "N 1.95 1.94 0.68", "N 0.65 4.09 0.75", "B 2.99 -1.72 -0.24", "B 3.21 2.60 0.64", "N -4.33 -0.40 -0.33", "B -4.40 -1.85 -0.32", "N -3.20 -2.63 -0.45", "B -3.02 0.28 -0.37", "N -1.81 -0.54 -0.54", "B -4.28 2.47 -0.10", "N -2.99 1.74 -0.17", "B -0.68 -4.13 -0.45", "B -1.95 -1.99 -0.60", "N -0.73 -2.75 -0.69"]}, "run_times": ["relaxation with r²SCAN+rVV10 in our DFT code (2 atoms): 4 s on 8 vCPUs (AMD EPYC).", "starting structures, relaxed by the learned potential PET-MAD-S 1.6 (72 atoms): 128 s on 4 vCPUs (AMD EPYC).", "r²SCAN+rVV10 relaxations in our DFT code, with searches for lower electronic states, 24 runs (72 to 73 atoms): 30 to 700 s each on 16 vCPUs (AMD EPYC, AMD EPYC 9755, Intel Xeon).", "a search for resting places and paths, by the learned potential PET-MAD-S 1.6 (73 atoms): 2,023 s on 8 vCPUs (Intel Xeon).", "r²SCAN+rVV10 climbing elastic band in our DFT code, with a search for lower electronic states at its top, 6 runs (73 atoms): 955 to 1,849 s each on 16 vCPUs (Intel Xeon, Intel Xeon 6975P-C).", "single points in our DFT code, with searches for lower electronic states, by r²SCAN+rVV10, rev-vdW-DF2, RPBE, 5 runs (1 to 73 atoms): 46 to 325 s each on 16 vCPUs (AMD EPYC, Intel Xeon).", "HSE06+rVV10 single point in our DFT code, started from r²SCAN+rVV10's, with searches for lower electronic states, 3 runs (73 atoms): 441 to 787 s each on 16 vCPUs (AMD EPYC 9755, Intel Xeon).", "single points in our DFT code, with searches for lower electronic states, by r²SCAN+rVV10 (72 atoms): 43 s on 16 vCPUs (AMD EPYC).", "HSE06+rVV10 single point in our DFT code, started from r²SCAN+rVV10's, with searches for lower electronic states, 2 runs (1 to 72 atoms): 12 to 19 s each on one H200.", "r²SCAN+rVV10 relaxation of the solid metal in our DFT code (2 atoms): 24 s on 8 vCPUs (AMD EPYC)."]}